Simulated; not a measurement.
{"material": "amorphous SiO₂/largely crystalline HfO₂ with an oxide layer of 75% Ce and 25% Ta", "family": "dipole layers between amorphous silica and largely crystalline hafnia", "design": {"dopant": "Ce", "codopant": "Ta", "share": 25}, "added_cations_1e14_per_cm2": {"Ce": 5.44, "Ta": 1.81}, "method": "Learned potentials made this structure. NEP89 quenched the two films, and PET-MAD relaxed them, and then, with every mass set to 25 u, melted the middle of the stack at 5000 K, held it at 3200 K for 4.5 ps, cooled it to 1400 K in 9 ps and then to 100 K, and relaxed it. r²SCAN at 500 eV (PAW, Γ point, dipole correction) then relaxed it for up to 12 steps, towards 0.12 eV/Å. Atoms tagged 0 stayed where the potentials put them, and those tagged 2 moved as one body. The undoped stacks' and crystalline oxides' values were calculated beforehand in the DFT code, with the same PAW files. A threshold shift is the vacuum step of a blank, which is the same stack with a layer of HfO₂, less this stack's.", "check_against_measurements": "This method missed its check: for six elements, differences between mean shifts were 0.32 V off, where 0.25 was allowed and predicting no change gives 0.44. That supports a large change's direction, and not its size. The other quantities are unchecked. No measured shift was compared for Ce.", "limits": "There is no silicon channel, gate metal or fixed charge, and the layer was put at the interface by hand. The potentials have no explicit long-range electrostatics. PET-MAD's energies favour large dipoles more than r²SCAN's do, so it probably exaggerates differences between layers. The slab's free faces can set its gap. The melt's height is fixed by an assumed volume for each oxide, which the added thickness mostly repeats.", "note": "This is one small glass. Its step scatters from glass to glass by 0.6 to 1.2 V, depending on the layer, so only the mean of many is a prediction. A state's shares are as the DFT code divides it among the atoms, and another division would give other shares.", "zero_of_the_shifts": "The blank only adds HfO₂ to HfO₂, which should shift nothing, yet its vacuum step lies 0.26 ± 0.05 V from that of the stack with no layer, for an unknown cause. So the zero of these shifts is unsure by about that much, and those from the blank were mostly more negative than the measured ones.", "threshold_shift_of_all_cells_V": {"mean": -0.373, "standard_error": 0.055, "cells": 120, "mean_from_the_stack_with_no_layer": -0.098}, "r2SCAN": {"vacuum_step_hafnia_less_silica_eV": -0.804, "slab_gap_eV": 0.974, "highest_filled_state_shares": {"Si": 0.0, "O": 0.96, "Hf": 0.04, "Ta": 0.0, "Ce": 0.0}, "lowest_empty_state_shares": {"Si": 0.0, "O": 0.03, "Hf": 0.0, "Ta": 0.0, "Ce": 0.97}, "threshold_shift_V": -0.974, "largest_force_left_eV_per_angstrom": 0.107, "dopants": {"Ce": {"effective_coordination_number": 4.79, "oxygen_bond_angstrom": 2.204, "share_of_its_oxygens_on_Si": 0.48, "share_of_its_oxygens_on_Hf": 0.59}, "Ta": {"effective_coordination_number": 4.8, "oxygen_bond_angstrom": 1.921, "share_of_its_oxygens_on_Si": 0.0, "share_of_its_oxygens_on_Hf": 1.0}}, "Si_O_Si_bridges": 39, "oxygens_on_one_Si": 18, "O_O_bonds": 0}, "structure_from_the_learned_potentials": {"cell_angstrom": [10.5, 10.5, 30.0], "elements": "Si O O Si O O O O O O O O O O Si O O O O Si O Si O Si O O O Si O O Si O Si Si O O O O O Si O O Si Si Si Si Si O O O O O O Si Si O O O Si Si Si Si O O O O O O Si Si O O O O O Hf O O Hf Hf O O O Hf Hf O Hf O Hf O O Hf O O O O O O O O O O Hf Hf O Hf O Hf Hf Hf O O Hf O O O O O O O O Hf O O O O O O Hf O O Hf O Hf Hf O Hf O Hf Hf Hf O O O O O O Ta O O O O Ce Ta O O Ce O O O O Ce O Ce Ce O O O Ce", "tags": "0110000011001011011111110101001001100110111010111110011011000011000001101222211212122212221112222212212111211111211122111211212112221111222121221111111111111111111111111", "positions_angstrom": [[5.218, 5.362, 8.142], [6.183, 1.607, 15.06], [0.048, 3.82, 9.652], [4.324, 3.213, 6.254], [1.137, 1.319, 6.069], [6.629, 0.207, 6.272], [0.399, 10.289, 8.224], [4.559, 6.758, 7.584], [4.844, 6.939, 13.285], [2.054, 0.21, 14.737], [2.836, 3.386, 5.612], [2.194, 7.564, 6.799], [1.122, 6.133, 9.294], [7.838, 1.337, 8.389], [1.49, 3.081, 9.497], [9.143, 6.115, 10.18], [4.456, 1.588, 6.382], [0.834, 8.478, 10.246], [7.779, 7.977, 11.499], [1.8, 9.692, 13.513], [5.45, 5.235, 9.721], [4.558, 9.696, 9.548], [3.798, 0.008, 10.721], [6.244, 4.275, 10.798], [0.028, 6.51, 5.651], [6.802, 1.968, 17.657], [10.154, 7.907, 7.804], [1.424, 6.994, 10.653], [5.563, 3.87, 5.378], [4.366, 4.037, 7.676], [7.475, 2.614, 14.82], [4.326, 9.26, 6.431], [7.028, 4.199, 6.079], [10.168, 5.336, 9.192], [10.273, 9.762, 16.734], [3.38, 8.829, 8.796], [7.637, 2.713, 6.288], [8.814, 9.186, 9.52], [6.921, 2.952, 10.154], [1.472, 2.885, 6.348], [3.168, 1.949, 12.422], [7.062, 4.163, 15.139], [7.432, 9.136, 10.408], [0.607, 7.782, 6.481], [3.363, 7.325, 12.861], [0.201, 0.11, 6.602], [9.063, 9.161, 15.794], [7.201, 5.283, 11.568], [1.474, 10.498, 12.122], [8.779, 2.385, 15.805], [5.88, 8.796, 9.956], [1.792, 2.91, 7.94], [9.182, 0.542, 6.291], [8.325, 6.414, 11.582], [7.82, 1.609, 9.972], [9.522, 5.233, 7.701], [9.259, 1.75, 10.661], [1.665, 1.625, 10.192], [10.381, 8.952, 9.037], [7.81, 1.194, 6.787], [5.103, 0.162, 6.824], [3.623, 8.076, 7.37], [2.61, 3.993, 10.225], [5.178, 3.783, 11.889], [5.194, 0.178, 8.431], [0.514, 9.245, 5.767], [6.644, 5.122, 7.374], [0.252, 3.848, 5.875], [9.777, 5.136, 6.113], [2.574, 0.916, 11.322], [0.725, 6.257, 11.874], [8.309, 4.967, 5.392], [0.079, 4.856, 20.924], [5.427, 8.466, 22.798], [5.428, 5.747, 22.613], [1.93, 7.001, 24.195], [1.929, 5.748, 22.613], [3.722, 4.146, 17.139], [0.225, 6.707, 13.851], [5.425, 1.746, 24.187], [7.155, 9.788, 20.926], [3.675, 0.453, 24.551], [1.112, 1.13, 18.08], [7.176, 9.584, 23.084], [0.177, 4.338, 23.101], [1.924, 3.221, 22.805], [2.449, 4.826, 15.577], [7.174, 2.893, 24.621], [8.924, 1.746, 24.189], [8.927, 3.224, 22.808], [3.936, 1.667, 19.576], [2.768, 2.356, 18.124], [3.778, 6.424, 16.005], [7.176, 8.148, 24.617], [1.92, 0.497, 22.6], [8.931, 5.752, 22.62], [8.924, 0.499, 22.6], [1.929, 8.468, 22.797], [0.03, 10.171, 20.713], [0.175, 2.892, 24.622], [5.425, 0.495, 22.599], [8.764, 10.228, 18.85], [3.677, 4.336, 23.094], [5.359, 7.585, 15.179], [3.781, 4.793, 20.987], [5.654, 5.668, 20.601], [3.678, 8.149, 24.616], [1.948, 5.256, 20.317], [6.085, 0.329, 16.775], [8.918, 5.821, 20.247], [1.761, 7.349, 20.524], [6.808, 1.804, 20.444], [5.428, 7.0, 24.196], [9.501, 7.605, 15.505], [8.402, 4.984, 18.446], [4.133, 1.238, 16.774], [7.174, 0.451, 24.556], [3.68, 5.704, 24.568], [7.277, 4.457, 20.91], [2.829, 6.265, 18.584], [7.136, 6.963, 14.748], [3.678, 9.584, 23.08], [5.63, 4.622, 18.836], [0.616, 8.645, 13.65], [7.178, 5.704, 24.574], [1.943, 2.79, 16.046], [8.928, 8.47, 22.806], [9.153, 2.424, 19.591], [7.432, 3.192, 19.025], [5.427, 3.22, 22.802], [0.185, 5.705, 24.577], [1.924, 1.746, 24.188], [4.897, 7.188, 19.376], [5.282, 0.516, 20.376], [8.717, 0.784, 20.56], [9.355, 7.523, 19.237], [0.179, 9.586, 23.082], [0.172, 0.451, 24.557], [8.93, 7.003, 24.202], [0.344, 9.922, 18.733], [7.177, 4.338, 23.099], [5.682, 9.989, 18.625], [3.675, 2.894, 24.617], [0.182, 8.149, 24.616], [5.133, 9.49, 15.47], [2.993, 7.085, 11.25], [2.193, 9.092, 18.386], [4.516, 5.776, 17.752], [3.182, 8.877, 13.265], [1.843, 3.766, 19.067], [2.393, 6.29, 13.734], [9.012, 6.233, 13.022], [0.173, 1.43, 15.815], [3.114, 8.138, 19.633], [0.519, 5.309, 15.287], [3.546, 3.849, 14.266], [7.415, 8.514, 19.024], [7.908, 2.304, 13.284], [0.169, 1.933, 13.74], [7.636, 9.304, 16.611], [7.216, 6.968, 20.586], [8.129, 5.744, 15.999], [9.066, 10.246, 14.569], [3.235, 4.297, 12.164], [3.822, 1.634, 14.774], [6.082, 6.725, 17.042], [3.843, 9.434, 20.85], [7.279, 0.238, 10.84], [9.33, 0.891, 12.623]]}, "structure_after_r2SCAN": {"cell_angstrom": [10.5, 10.5, 30.0], "elements": "Si O O Si O O O O O O O O O O Si O O O O Si O Si O Si O O O Si O O Si O Si Si O O O O O Si O O Si Si Si Si Si O O O O O O Si Si O O O Si Si Si Si O O O O O O Si Si O O O O O Hf O O Hf Hf O O O Hf Hf O Hf O Hf O O Hf O O O O O O O O O O Hf Hf O Hf O Hf Hf Hf O O Hf O O O O O O O O Hf O O O O O O Hf O O Hf O Hf Hf O Hf O Hf Hf Hf O O O O O O Ta O O O O Ce Ta O O Ce O O O O Ce O Ce Ce O O O Ce", "tags": "0110000011001011011111110101001001100110111010111110011011000011000001101222211212122212221112222212212111211111211122111211212112221111222121221111111111111111111111111", "positions_angstrom": [[5.218, 5.362, 8.142], [6.241, 2.056, 15.03], [0.105, 3.88, 9.684], [4.324, 3.213, 6.254], [1.137, 1.319, 6.069], [6.629, 0.207, 6.272], [0.399, 10.289, 8.224], [4.559, 6.758, 7.584], [4.954, 7.16, 13.232], [2.069, 0.32, 14.785], [2.836, 3.386, 5.612], [2.194, 7.564, 6.799], [1.149, 6.18, 9.272], [7.838, 1.337, 8.389], [1.544, 3.148, 9.493], [9.182, 6.156, 10.188], [4.456, 1.588, 6.382], [0.807, 8.488, 10.276], [7.754, 7.976, 11.471], [1.846, 9.762, 13.593], [5.484, 5.286, 9.712], [4.564, 9.689, 9.541], [3.797, 0.012, 10.707], [6.209, 4.31, 10.814], [0.028, 6.51, 5.651], [6.894, 2.524, 17.674], [10.154, 7.907, 7.804], [1.46, 7.021, 10.644], [5.563, 3.87, 5.378], [4.366, 4.037, 7.676], [7.593, 2.978, 14.788], [4.326, 9.26, 6.431], [7.028, 4.199, 6.079], [10.192, 5.378, 9.188], [10.41, 10.02, 16.77], [3.38, 8.829, 8.796], [7.637, 2.713, 6.288], [8.819, 9.204, 9.518], [6.788, 2.926, 10.182], [1.472, 2.885, 6.348], [3.282, 1.92, 12.46], [7.328, 4.536, 15.176], [7.439, 9.162, 10.409], [0.607, 7.782, 6.481], [3.451, 7.421, 12.823], [0.201, 0.11, 6.602], [9.212, 9.488, 15.785], [7.268, 5.241, 11.557], [1.523, 10.545, 12.182], [8.803, 2.457, 15.764], [5.885, 8.809, 9.954], [1.792, 2.91, 7.94], [9.182, 0.542, 6.291], [8.327, 6.439, 11.578], [7.755, 1.626, 9.972], [9.522, 5.233, 7.701], [9.198, 1.859, 10.631], [1.689, 1.737, 10.304], [10.381, 8.952, 9.037], [7.81, 1.194, 6.787], [5.103, 0.162, 6.824], [3.623, 8.076, 7.37], [2.693, 4.077, 10.159], [5.083, 3.967, 11.904], [5.194, 0.178, 8.431], [0.514, 9.245, 5.767], [6.644, 5.122, 7.374], [0.252, 3.848, 5.875], [9.777, 5.136, 6.113], [2.626, 0.934, 11.357], [0.826, 6.182, 11.852], [8.309, 4.967, 5.392], [0.235, 5.461, 20.873], [5.596, 9.08, 22.759], [5.598, 6.36, 22.574], [2.1, 7.615, 24.156], [2.099, 6.361, 22.574], [3.817, 4.552, 17.154], [0.306, 6.741, 13.79], [5.594, 2.36, 24.148], [7.346, 10.389, 20.881], [3.844, 1.066, 24.512], [1.173, 1.461, 18.11], [7.345, 10.197, 23.045], [0.347, 4.952, 23.062], [2.094, 3.835, 22.766], [2.606, 5.063, 15.532], [7.343, 3.507, 24.582], [9.093, 2.36, 24.15], [9.096, 3.838, 22.769], [4.084, 2.19, 19.585], [2.801, 2.742, 18.178], [3.824, 6.778, 15.918], [7.345, 8.761, 24.578], [2.09, 1.111, 22.561], [9.1, 6.366, 22.581], [9.093, 1.113, 22.562], [2.098, 9.082, 22.758], [0.164, 10.671, 20.72], [0.344, 3.506, 24.584], [5.594, 1.109, 22.56], [8.944, 10.814, 18.805], [3.846, 4.95, 23.055], [5.335, 8.073, 15.059], [3.961, 5.382, 20.94], [5.814, 6.253, 20.549], [3.848, 8.763, 24.577], [2.122, 5.799, 20.282], [6.297, 0.872, 16.788], [9.103, 6.442, 20.233], [1.936, 7.934, 20.464], [6.991, 2.4, 20.431], [5.597, 7.613, 24.157], [9.551, 7.89, 15.55], [8.521, 5.637, 18.438], [4.287, 1.629, 16.833], [7.343, 1.065, 24.517], [3.85, 6.318, 24.529], [7.449, 5.068, 20.862], [2.941, 6.773, 18.554], [7.149, 7.561, 14.667], [3.847, 10.198, 23.041], [5.787, 5.183, 18.781], [0.732, 8.643, 13.678], [7.347, 6.318, 24.535], [2.07, 3.039, 16.117], [9.097, 9.084, 22.767], [9.309, 3.038, 19.52], [7.566, 3.782, 19.023], [5.597, 3.834, 22.763], [0.354, 6.319, 24.538], [2.093, 2.36, 24.149], [5.056, 7.719, 19.284], [5.465, 1.098, 20.371], [8.928, 1.391, 20.509], [9.655, 8.187, 19.245], [0.348, 10.2, 23.043], [0.342, 1.065, 24.518], [9.099, 7.616, 24.163], [0.429, 10.122, 18.814], [7.346, 4.952, 23.06], [5.861, 10.531, 18.617], [3.844, 3.507, 24.578], [0.351, 8.762, 24.577], [5.195, 10.035, 15.4], [3.01, 7.245, 11.235], [2.41, 9.628, 18.344], [4.562, 6.228, 17.696], [3.254, 8.951, 13.387], [1.99, 4.231, 19.104], [2.519, 6.335, 13.666], [9.046, 6.344, 13.022], [0.304, 1.705, 15.92], [3.327, 8.702, 19.603], [0.667, 5.492, 15.301], [3.588, 3.914, 14.25], [7.572, 9.123, 19.031], [8.016, 2.696, 13.249], [0.401, 2.338, 13.768], [7.778, 9.751, 16.587], [7.386, 7.574, 20.533], [8.057, 6.315, 16.026], [9.336, 10.485, 14.505], [3.09, 4.238, 12.183], [3.919, 1.688, 14.822], [6.078, 7.224, 16.903], [4.032, 10.007, 20.816], [7.264, 0.259, 10.828], [9.53, 1.333, 12.661]]}, "run_times": ["melt and quench of 2 cells with the learned potential PET-MAD, 64 runs (169 atoms): 2,068 to 5,326 s each on 4 vCPUs (AMD EPYC, Intel Xeon).", "r²SCAN relaxation, 127 runs (169 atoms): 461 to 5,617 s each on 16 vCPUs (AMD EPYC, Intel Xeon).", "HSE06 single point, 4 runs (169 atoms): 771 to 1,297 s each on 16 vCPUs (AMD EPYC, Intel Xeon)."]}